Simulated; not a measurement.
{"formula": "Ti3ZnIn2", "space_group": "P4/mmm", "property": "optical response and colour of a metal", "method": {"name": "r²SCAN", "program": "dft", "known_error": "In our tests on 21 metals, its reflectance near 633 nm missed the measured one by 4 percentage points in the median, but by 19 to 28 in copper, TiN and AuAl₂, and in an earlier test by 38 in VN."}, "notes": ["The spectrum is that of independent particles, without local fields or spin–orbit coupling. The free electrons' damping isn't calculated, but taken as 0.1 eV. The transitions between bands are smeared by 0.1 eV, and their lifetimes, which would smooth peaks and dips, are left out.", "A reflectance is a flat surface's at normal incidence, and the colour is that of its mirror reflection in daylight. They and ε are means over polarisations. The film is free-standing and has that mean ε, and the sunlight is AM1.5G. The sphere is far smaller than the wavelength, and a value for a range is a mean over photon energy.", "These are the figures of the magnetic order that is given, and can change much with that order. The plasma energy and colour can be far off if the moments are false.", "The lowest plasmon is taken as the first energy at which ε₁ rises through zero with an ε₂ under 2, or under 5 if that zero is sharp. The strongest peak of energy loss can lie far higher. Over 8 eV ε₁ often grazes zero, so the plasmon can be many eV wide, and another zero could have counted. Its energy hasn't been tested against measurement.", "The remaining notes are on the crystal's structure and ground state.", "r²SCAN can give a metal moments that are too large, or that the real one lacks, and can choose the wrong order."], "caution": "The crystal's structure or ground state is in some doubt; see the notes after the results.", "structure": {"cell": {"a": 2.942, "c": 12.405}, "sites": [["Ti", "1a", 0, 0, 0], ["Ti", "2g", 0, 0, 0.3526], ["Zn", "1d", 0.5, 0.5, 0.5], ["In", "2h", 0.5, 0.5, 0.1744]], "relaxed_in": "r²SCAN", "starting_structure": "a calculated one from the Alexandria database"}, "values": {"unscreened_plasma_energy_of_free_electrons_eV": 3.68, "least_unscreened_plasma_energy_over_polarisations_eV": 1.63, "polarisation_of_plasmon_and_onset": "across c", "lowest_plasmon_eV": 14.12, "interband_onset_eV": null, "reflectance_percent": {"450 nm": 48, "550 nm": 49, "633 nm": 50, "650 nm": 50}, "permittivity_at_633_nm": {"ε1": 2.2, "ε2": 17}, "interband_ε2": {"0.5 eV": 38, "0.75 eV": 26, "1 eV": 32, "1.25 eV": 27, "1.5 eV": 21, "2 eV": 17, "3 eV": 11, "5 eV": 14}, "colour_CIELAB": {"L*": 76, "a*": -1, "b*": 1, "C*": 1}, "sunlight_absorbed_by_an_opaque_piece_percent": 46, "daylight_through_a_10_nm_film_percent": 26, "width_of_hyperbolic_range_eV": 0.0, "absorption_of_a_small_sphere_in_water_um2_per_um3": {"400 to 700 nm": 17, "700 to 1350 nm": 5.7}, "mean_interband_ε2_from_800_to_2500_nm": 28}, "ground_state": {"method": "r²SCAN", "program": "dft", "energy_above_hull_meV_per_atom": 19, "magnetic_order": "ferrimagnetic", "kind_of_order_is_decided_in_this_method": false}, "notes_on_the_results": {"notes": ["The free electrons' plasma energy is 3.68 eV (4.4 across c and 1.6 along c). The plasmon is given for light polarised across c, where the crystal conducts best. That polarisation's ε₁ first rises through zero at 0.89 eV, but with an ε₂ of 27 that is too damped to count as a plasmon. The lowest zero that is sharp, or has little loss, is the plasmon at 14.12 eV.", "Up to 8 eV, the mean ε₂ of the transitions between bands has a local peak of 15 at 5.3 eV. For light polarised across c, the ε₂ of the transitions between bands is already over 1 at 0.3 eV, the lowest energy that is looked at, so no onset is given. A clear window, in which it stays under 1 just above the plasmon, is looked for only where the plasmon lies under 5 eV.", "At 633 nm, by axis, ε is 4.1 + 17i across c and −1.7 + 18i along c. Depending on the polarisation, it reflects 48% across c and 53% along c, a contrast of 5 points.", "The absorption of a small sphere of it in water has no strong, clear peak between 0.5 and 5 eV. The sphere's plasmon needs ε₁ near −3.5 and a small ε₂.", "From 1.21 eV to 2.51 eV, ε₁ is negative for one polarisation and positive for another, and that is the widest of several such stretches. But to count as hyperbolic it has to be larger in size than ε₂ in both, and no such range is 0.05 eV wide. Within that stretch it comes nearest at 1.72 eV, where ε is 3.3 + 19i across c and −2.6 + 21i along c.", "The remaining notes are on the crystal's structure and ground state.", "The magnetic order is undecided, since the lowest states are too close to rank with confidence."]}, "run_times": {"this_property": ["r²SCAN single point with independent-particle optics (6 atoms, 784 k-points, 87 bands, k·p interpolation between the k-points, spin-polarised): 90 s on 4 vCPUs (AMD EPYC)."]}}